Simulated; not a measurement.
{"material": "amorphous Ga₀.₈Ti₀.₂O₁.₆ on GaN", "family": "amorphous insulators on GaN and silicon carbide", "design": {"channel": "GaN", "host": "Ga", "guest": "Ti", "share": 0.2, "nitrogen": 0}, "what": "one periodic stack of amorphous Ga₀.₈Ti₀.₂O₁.₆ and GaN(0001), with two interfaces", "formula": "Ga160Ti10H18N120O89", "method": "Quenched from the melt with the learned potential PET-MAD, and partly relaxed in r²SCAN with the channel's inner planes held. The barriers use this stack's line-up, HSE06 edges for the channel, and dielectric-dependent PBE0 edges for the vibrating glass. The channel is two mirrored halves, whose backs are capped with hydrogen and face each other across a gap.", "check_against_measurements": {"summary": "Barriers for holes were compared with 18 photoemission values from three groups, mostly of simple oxides on GaN. A change of insulator within one group's values was 0.63 eV off, against 1.03 eV for predicting no change, but among the metal oxides alone it was hardly better than predicting no change. Barriers for electrons failed the same check (1.6 eV off, no better than no change), and oxynitrides, the interface's own dipole and the other properties are unchecked.", "properties": {"barrier for holes": {"bar": "missed, with an error in a change of 0.63 eV, where 0.5 was allowed and predicting no change gives 1.03", "least_change_taken_as_resolved": "0.65 eV"}}, "failed": {"barrier for electrons": "an error in a change of 1.63 eV, against a bar of 0.50 and 1.60 for predicting no change"}}, "known_limit": "Against 12 measured cases on GaN and SiC, ten of this method's conduction edges were within about 0.8 eV, as often high as low. MgO's was about 3 eV too low, and that of an oxide of Al and Ti 1.5 eV too high. So a change in the barrier for electrons between insulators was no better than predicting none.", "caveats": ["By our own rule, a cell is partly crystallised if its cations' strongest Bragg peak is over half a perfect crystal's. Glassy ones have 0.15 to 0.4 of it, and some lie between.", "The hybrid's gaps of these glasses can miss those of real films by about 2 eV either way. Silica's is 9.9 eV against a measured 8.9 (Afanas'ev and Stesmans, 2000), and MgO's barriers on GaN are 2.3 eV for holes and 0.1 for electrons, against a measured 1.2 and 2.8 (Supardan and colleagues, 2019)."], "against_photoemission": "This very pair wasn't compared. In the check's Ga₂O₃ on GaN, the insulator's conduction edge over the channel's valence edge is 0.38 eV below one group's measured value, and the barrier for holes is within 0.1 eV of one group's measured value. This design may miss by another amount.", "quench_ps": 14.4, "partly_crystallised": false, "strongest_bragg_peak_of_the_cations": 0.227, "barriers_ev": {"electrons": 1.296, "holes": 0.561}, "r2scan_gap_at_one_k_point_ev": 1.954, "largest_force_left_ev_angstrom": 0.049, "structure_from_learned_potential": {"lattice_angstrom": [[9.567, 5.524, 0.0], [-9.567, 5.524, 0.0], [0.0, 0.0, 48.246]], "sites_fractional": [["Ga", 0.9993, 0.4995, 0.5826], ["Ga", 0.1605, 0.8314, 0.5788], ["Ga", 0.9982, 0.0017, 0.5782], ["Ga", 0.1678, 0.3289, 0.583], ["Ga", 0.3291, 0.6679, 0.5799], ["Ga", 0.3282, 0.1607, 0.5837], ["Ga", 0.4983, 0.5012, 0.581], ["Ga", 0.6703, 0.8357, 0.5821], ["Ga", 0.4986, 0.0026, 0.5821], ["Ga", 0.6707, 0.3344, 0.5816], ["Ga", 0.8307, 0.6616, 0.5811], ["Ga", 0.8309, 0.1606, 0.5801], ["N", 0.1627, 0.6656, 0.5672], ["N", 0.3307, 0.9972, 0.5682], ["N", 0.1688, 0.1676, 0.5676], ["N", 0.3301, 0.4991, 0.5683], ["N", 0.501, 0.8351, 0.5698], ["N", 0.4984, 0.3309, 0.5705], ["N", 0.6661, 0.6662, 0.5682], ["N", 0.831, 0.9973, 0.5662], ["N", 0.6653, 0.1662, 0.5677], ["N", 0.8343, 0.4992, 0.5676], ["N", 0.9935, 0.8305, 0.5674], ["N", 0.001, 0.3317, 0.5701], ["Ga", 0.1657, 0.666, 0.5272], ["Ga", 0.3336, 0.0003, 0.5278], ["Ga", 0.1679, 0.1677, 0.5276], ["Ga", 0.3327, 0.4994, 0.5278], ["Ga", 0.5008, 0.8342, 0.5283], ["Ga", 0.4997, 0.3325, 0.5287], ["Ga", 0.6669, 0.667, 0.5278], ["Ga", 0.8324, 0.9994, 0.5267], ["Ga", 0.6664, 0.1667, 0.5276], ["Ga", 0.8338, 0.4999, 0.5276], ["Ga", 0.9986, 0.8325, 0.5271], ["Ga", 0.0007, 0.3335, 0.5285], ["N", 0.0, 0.5, 0.5145], ["N", 0.1667, 0.8333, 0.5145], ["N", 0.0, 0.0, 0.5145], ["N", 0.1667, 0.3333, 0.5145], ["N", 0.3333, 0.6667, 0.5145], ["N", 0.3333, 0.1667, 0.5145], ["N", 0.5, 0.5, 0.5145], ["N", 0.6667, 0.8333, 0.5145], ["N", 0.5, 0.0, 0.5145], ["N", 0.6667, 0.3333, 0.5145], ["N", 0.8333, 0.6667, 0.5145], ["N", 0.8333, 0.1667, 0.5145], ["Ga", 0.0, 0.5, 0.4739], ["Ga", 0.1667, 0.8333, 0.4739], ["Ga", 0.0, 0.0, 0.4739], ["Ga", 0.1667, 0.3333, 0.4739], ["Ga", 0.3333, 0.6667, 0.4739], ["Ga", 0.3333, 0.1667, 0.4739], ["Ga", 0.5, 0.5, 0.4739], ["Ga", 0.6667, 0.8333, 0.4739], ["Ga", 0.5, 0.0, 0.4739], ["Ga", 0.6667, 0.3333, 0.4739], ["Ga", 0.8333, 0.6667, 0.4739], ["Ga", 0.8333, 0.1667, 0.4739], ["N", 0.1667, 0.6667, 0.4606], ["N", 0.3333, 1.0, 0.4606], ["N", 0.1667, 0.1667, 0.4606], ["N", 0.3333, 0.5, 0.4606], ["N", 0.5, 0.8333, 0.4606], ["N", 0.5, 0.3333, 0.4606], ["N", 0.6667, 0.6667, 0.4606], ["N", 0.8333, 1.0, 0.4606], ["N", 0.6667, 0.1667, 0.4606], ["N", 0.8333, 0.5, 0.4606], ["N", 0.0, 0.8333, 0.4606], ["N", 1.0, 0.3333, 0.4606], ["Ga", 0.1667, 0.6667, 0.4201], ["Ga", 0.3333, 1.0, 0.4201], ["Ga", 0.1667, 0.1667, 0.4201], ["Ga", 0.3333, 0.5, 0.4201], ["Ga", 0.5, 0.8333, 0.4201], ["Ga", 0.5, 0.3333, 0.4201], ["Ga", 0.6667, 0.6667, 0.4201], ["Ga", 0.8333, 1.0, 0.4201], ["Ga", 0.6667, 0.1667, 0.4201], ["Ga", 0.8333, 0.5, 0.4201], ["Ga", 0.0, 0.8333, 0.4201], ["Ga", 1.0, 0.3333, 0.4201], ["N", 0.0, 0.5, 0.4068], ["N", 0.1667, 0.8333, 0.4068], ["N", 0.0, 0.0, 0.4068], ["N", 0.1667, 0.3333, 0.4068], ["N", 0.3333, 0.6667, 0.4068], ["N", 0.3333, 0.1667, 0.4068], ["N", 0.5, 0.5, 0.4068], ["N", 0.6667, 0.8333, 0.4068], ["N", 0.5, 0.0, 0.4068], ["N", 0.6667, 0.3333, 0.4068], ["N", 0.8333, 0.6667, 0.4068], ["N", 0.8333, 0.1667, 0.4068], ["Ga", 0.0, 0.5, 0.3662], ["Ga", 0.1667, 0.8333, 0.3662], ["Ga", 0.0, 0.0, 0.3662], ["Ga", 0.1667, 0.3333, 0.3662], ["Ga", 0.3333, 0.6667, 0.3662], ["Ga", 0.3333, 0.1667, 0.3662], ["Ga", 0.5, 0.5, 0.3662], ["Ga", 0.6667, 0.8333, 0.3662], ["Ga", 0.5, 0.0, 0.3662], ["Ga", 0.6667, 0.3333, 0.3662], ["Ga", 0.8333, 0.6667, 0.3662], ["Ga", 0.8333, 0.1667, 0.3662], ["N", 0.1667, 0.6667, 0.353], ["N", 0.3333, 1.0, 0.353], ["N", 0.1667, 0.1667, 0.353], ["N", 0.3333, 0.5, 0.353], ["N", 0.5, 0.8333, 0.353], ["N", 0.5, 0.3333, 0.353], ["N", 0.6667, 0.6667, 0.353], ["N", 0.8333, 1.0, 0.353], ["N", 0.6667, 0.1667, 0.353], ["N", 0.8333, 0.5, 0.353], ["N", 0.0, 0.8333, 0.353], ["N", 1.0, 0.3333, 0.353], ["H", 0.3333, 1.0, 0.3318], ["H", 0.1667, 0.1667, 0.3318], ["H", 0.3333, 0.5, 0.3318], ["H", 0.5, 0.8333, 0.3318], ["H", 0.6667, 0.6667, 0.3318], ["H", 0.6667, 0.1667, 0.3318], ["H", 0.8333, 0.5, 0.3318], ["H", 0.0, 0.8333, 0.3318], ["H", 1.0, 0.3333, 0.3318], ["Ga", 0.0076, 0.5033, 0.9982], ["Ga", 0.1672, 0.8319, 0.0019], ["Ga", 0.0036, 0.0022, 0.003], ["Ga", 0.1713, 0.3368, 0.0006], ["Ga", 0.3401, 0.6691, 0.9976], ["Ga", 0.3326, 0.168, 0.0005], ["Ga", 0.5053, 0.5056, 0.9987], ["Ga", 0.6728, 0.8358, 1.0], ["Ga", 0.5014, 0.002, 0.0016], ["Ga", 0.6711, 0.3378, 0.0015], ["Ga", 0.8373, 0.6675, 0.0001], ["Ga", 0.8339, 0.1677, 0.0012], ["N", 0.1735, 0.6676, 0.0132], ["N", 0.3339, 0.0017, 0.0137], ["N", 0.1704, 0.1709, 0.0145], ["N", 0.3381, 0.503, 0.0129], ["N", 0.5044, 0.836, 0.0125], ["N", 0.5007, 0.335, 0.0126], ["N", 0.6724, 0.6701, 0.0136], ["N", 0.8351, 0.0027, 0.0142], ["N", 0.6682, 0.1689, 0.0139], ["N", 0.8406, 0.5016, 0.0136], ["N", 0.0015, 0.8337, 0.0141], ["N", 0.0023, 0.335, 0.0123], ["Ga", 0.1679, 0.6661, 0.0535], ["Ga", 0.3333, 0.0004, 0.0541], ["Ga", 0.1676, 0.1678, 0.0545], ["Ga", 0.3346, 0.501, 0.0533], ["Ga", 0.5001, 0.8327, 0.0534], ["Ga", 0.4998, 0.334, 0.0535], ["Ga", 0.6675, 0.667, 0.0537], ["Ga", 0.8328, 1.0, 0.0543], ["Ga", 0.6669, 0.1671, 0.0543], ["Ga", 0.8352, 0.5006, 0.0538], ["Ga", 0.9997, 0.8327, 0.0543], ["Ga", 0.0005, 0.3342, 0.0534], ["N", 0.0, 0.5, 0.0671], ["N", 0.1667, 0.8333, 0.0671], ["N", 0.0, 0.0, 0.0671], ["N", 0.1667, 0.3333, 0.0671], ["N", 0.3333, 0.6667, 0.0671], ["N", 0.3333, 0.1667, 0.0671], ["N", 0.5, 0.5, 0.0671], ["N", 0.6667, 0.8333, 0.0671], ["N", 0.5, 0.0, 0.0671], ["N", 0.6667, 0.3333, 0.0671], ["N", 0.8333, 0.6667, 0.0671], ["N", 0.8333, 0.1667, 0.0671], ["Ga", 0.0, 0.5, 0.1077], ["Ga", 0.1667, 0.8333, 0.1077], ["Ga", 0.0, 0.0, 0.1077], ["Ga", 0.1667, 0.3333, 0.1077], ["Ga", 0.3333, 0.6667, 0.1077], ["Ga", 0.3333, 0.1667, 0.1077], ["Ga", 0.5, 0.5, 0.1077], ["Ga", 0.6667, 0.8333, 0.1077], ["Ga", 0.5, 0.0, 0.1077], ["Ga", 0.6667, 0.3333, 0.1077], ["Ga", 0.8333, 0.6667, 0.1077], ["Ga", 0.8333, 0.1667, 0.1077], ["N", 0.1667, 0.6667, 0.1209], ["N", 0.3333, 1.0, 0.1209], ["N", 0.1667, 0.1667, 0.1209], ["N", 0.3333, 0.5, 0.1209], ["N", 0.5, 0.8333, 0.1209], ["N", 0.5, 0.3333, 0.1209], ["N", 0.6667, 0.6667, 0.1209], ["N", 0.8333, 1.0, 0.1209], ["N", 0.6667, 0.1667, 0.1209], ["N", 0.8333, 0.5, 0.1209], ["N", 0.0, 0.8333, 0.1209], ["N", 1.0, 0.3333, 0.1209], ["Ga", 0.1667, 0.6667, 0.1615], ["Ga", 0.3333, 1.0, 0.1615], ["Ga", 0.1667, 0.1667, 0.1615], ["Ga", 0.3333, 0.5, 0.1615], ["Ga", 0.5, 0.8333, 0.1615], ["Ga", 0.5, 0.3333, 0.1615], ["Ga", 0.6667, 0.6667, 0.1615], ["Ga", 0.8333, 1.0, 0.1615], ["Ga", 0.6667, 0.1667, 0.1615], ["Ga", 0.8333, 0.5, 0.1615], ["Ga", 0.0, 0.8333, 0.1615], ["Ga", 1.0, 0.3333, 0.1615], ["N", 0.0, 0.5, 0.1748], ["N", 0.1667, 0.8333, 0.1748], ["N", 0.0, 0.0, 0.1748], ["N", 0.1667, 0.3333, 0.1748], ["N", 0.3333, 0.6667, 0.1748], ["N", 0.3333, 0.1667, 0.1748], ["N", 0.5, 0.5, 0.1748], ["N", 0.6667, 0.8333, 0.1748], ["N", 0.5, 0.0, 0.1748], ["N", 0.6667, 0.3333, 0.1748], ["N", 0.8333, 0.6667, 0.1748], ["N", 0.8333, 0.1667, 0.1748], ["Ga", 0.0, 0.5, 0.2153], ["Ga", 0.1667, 0.8333, 0.2153], ["Ga", 0.0, 0.0, 0.2153], ["Ga", 0.1667, 0.3333, 0.2153], ["Ga", 0.3333, 0.6667, 0.2153], ["Ga", 0.3333, 0.1667, 0.2153], ["Ga", 0.5, 0.5, 0.2153], ["Ga", 0.6667, 0.8333, 0.2153], ["Ga", 0.5, 0.0, 0.2153], ["Ga", 0.6667, 0.3333, 0.2153], ["Ga", 0.8333, 0.6667, 0.2153], ["Ga", 0.8333, 0.1667, 0.2153], ["N", 0.1667, 0.6667, 0.2286], ["N", 0.3333, 1.0, 0.2286], ["N", 0.1667, 0.1667, 0.2286], ["N", 0.3333, 0.5, 0.2286], ["N", 0.5, 0.8333, 0.2286], ["N", 0.5, 0.3333, 0.2286], ["N", 0.6667, 0.6667, 0.2286], ["N", 0.8333, 1.0, 0.2286], ["N", 0.6667, 0.1667, 0.2286], ["N", 0.8333, 0.5, 0.2286], ["N", 0.0, 0.8333, 0.2286], ["N", 1.0, 0.3333, 0.2286], ["H", 0.3333, 1.0, 0.2497], ["H", 0.1667, 0.1667, 0.2497], ["H", 0.3333, 0.5, 0.2497], ["H", 0.5, 0.8333, 0.2497], ["H", 0.6667, 0.6667, 0.2497], ["H", 0.6667, 0.1667, 0.2497], ["H", 0.8333, 0.5, 0.2497], ["H", 0.0, 0.8333, 0.2497], ["H", 1.0, 0.3333, 0.2497], ["Ga", 0.8476, 0.5018, 0.6399], ["O", 0.2922, 0.865, 0.6566], ["O", 0.6948, 0.8502, 0.9614], ["O", 0.7425, 0.1895, 0.6678], ["O", 0.9826, 0.2191, 0.8094], ["O", 0.6398, 0.1665, 0.9103], ["O", 0.7922, 0.7565, 0.7121], ["O", 0.3674, 0.6628, 0.9601], ["Ga", 0.6675, 0.7995, 0.6951], ["O", 0.9652, 0.4815, 0.8196], ["Ga", 0.6618, 0.1772, 0.9485], ["Ti", 0.9674, 0.0997, 0.7767], ["O", 0.8517, 0.2852, 0.7127], ["Ti", 0.208, 0.5413, 0.9323], ["O", 0.0986, 0.5713, 0.72], ["Ga", 0.0259, 0.6514, 0.8019], ["O", 0.3212, 0.6392, 0.8559], ["O", 0.8036, 0.0871, 0.7673], ["O", 0.6212, 0.6406, 0.6711], ["O", 0.5545, 0.8579, 0.9165], ["O", 0.2867, 0.1181, 0.6205], ["O", 0.7669, 0.3517, 0.7651], ["Ti", 0.4059, 0.5302, 0.6973], ["Ga", 0.8783, 0.156, 0.6896], ["O", 0.0987, 0.4003, 0.9094], ["Ga", 0.8264, 0.6763, 0.8991], ["O", 0.9818, 0.1112, 0.921], ["Ti", 0.4246, 0.1439, 0.7515], ["O", 0.9021, 0.8543, 0.6594], ["O", 0.6801, 0.6774, 0.9176], ["Ga", 0.4164, 0.4126, 0.9016], ["O", 0.8164, 0.6936, 0.8614], ["Ga", 0.6649, 0.4401, 0.776], ["O", 0.9923, 0.7933, 0.813], ["O", 0.1011, 0.2281, 0.7572], ["O", 0.3198, 0.564, 0.6683], ["O", 0.7471, 0.9653, 0.6777], ["O", 0.0053, 0.5256, 0.6204], ["O", 0.1993, 0.3127, 0.8569], ["O", 0.3605, 0.7015, 0.7646], ["Ga", 0.2181, 0.5574, 0.7447], ["O", 0.523, 0.4472, 0.707], ["O", 0.1674, 0.8319, 0.9634], ["O", 0.2108, 0.3387, 0.6214], ["O", 0.1189, 0.8098, 0.617], ["O", 0.7401, 0.447, 0.6727], ["O", 0.1616, 0.0373, 0.6657], ["O", 0.3835, 0.552, 0.9163], ["O", 0.8503, 0.6425, 0.9626], ["O", 0.0566, 0.8387, 0.7149], ["Ga", 0.5065, 0.9764, 0.899], ["Ga", 0.3668, 0.87, 0.7817], ["O", 0.0895, 0.0743, 0.8047], ["O", 0.2161, 0.7542, 0.8075], ["O", 0.6976, 0.3916, 0.8612], ["Ga", 0.3181, 0.9912, 0.9491], ["O", 0.7117, 0.4869, 0.8131], ["O", 0.8542, 0.559, 0.7203], ["Ga", 0.0034, 0.9398, 0.6929], ["O", 0.2842, 0.3067, 0.6816], ["Ti", 0.8801, 0.7327, 0.7475], ["Ga", 0.0047, 0.8423, 0.8494], ["Ga", 0.8444, 0.996, 0.6404], ["O", 0.2686, 0.4438, 0.7251], ["O", 0.2949, 0.1652, 0.7262], ["Ti", 0.3295, 0.7893, 0.8421], ["Ga", 0.3332, 0.52, 0.6335], ["Ga", 0.6977, 0.1595, 0.7793], ["O", 0.2912, 0.1361, 0.9616], ["O", 0.2943, 0.6529, 0.6179], ["O", 0.0586, 0.4563, 0.7665], ["O", 0.0035, 0.0257, 0.9656], ["Ga", 0.4232, 0.6551, 0.7979], ["Ga", 0.7697, 0.3653, 0.8286], ["Ti", 0.1566, 0.1819, 0.9434], ["Ga", 0.6734, 0.6695, 0.6352], ["O", 0.7162, 0.337, 0.6189], ["O", 0.049, 0.5306, 0.9603], ["Ga", 0.0681, 0.4045, 0.8025], ["O", 0.1481, 0.798, 0.8598], ["O", 0.7126, 0.6096, 0.7612], ["Ga", 0.6877, 0.2734, 0.6932], ["Ga", 0.8469, 0.0125, 0.9476], ["O", 0.4992, 0.5409, 0.6188], ["Ga", 0.3707, 0.0523, 0.6452], ["O", 0.7003, 0.834, 0.6203], ["O", 0.0096, 0.7787, 0.9136], ["O", 0.5524, 0.2206, 0.7206], ["O", 0.5404, 0.3669, 0.917], ["O", 0.5137, 0.0408, 0.7659], ["Ti", 0.5433, 0.7083, 0.9341], ["Ga", 0.06, 0.9158, 0.6367], ["Ti", 0.0676, 0.2437, 0.8892], ["O", 0.7904, 0.1059, 0.6164], ["Ga", 0.6719, 0.3432, 0.8967], ["O", 0.5168, 0.5901, 0.8202], ["O", 0.5455, 0.536, 0.9619], ["O", 0.8019, 0.6263, 0.6201], ["Ga", 0.3433, 0.4876, 0.844], ["O", 0.9345, 0.1852, 0.8661], ["O", 0.2458, 0.2508, 0.9105], ["O", 0.9966, 0.0138, 0.616], ["O", 0.9841, 0.17, 0.6573], ["O", 0.808, 0.5097, 0.9152], ["O", 0.4834, 0.4742, 0.8661], ["Ga", 0.6805, 0.1662, 0.6331], ["Ga", 0.0543, 0.1493, 0.8373], ["Ga", 0.0339, 0.6733, 0.7029], ["O", 0.3355, 0.9667, 0.9123], ["O", 0.0381, 0.0092, 0.8613], ["O", 0.4864, 0.2892, 0.773], ["O", 0.991, 0.6778, 0.7659], ["O", 0.4931, 0.0322, 0.9631], ["O", 0.4996, 0.7017, 0.7121], ["Ga", 0.4185, 0.2559, 0.6962], ["O", 0.18, 0.3336, 0.9618], ["Ga", 0.0994, 0.934, 0.7867], ["O", 0.0257, 0.6405, 0.6652], ["Ga", 0.9173, 0.4326, 0.7396], ["Ti", 0.1756, 0.7052, 0.6405], ["Ga", 0.1757, 0.2399, 0.723], ["Ga", 0.644, 0.5499, 0.8421], ["Ga", 0.6748, 0.4995, 0.9443], ["O", 0.8006, 0.1448, 0.9622], ["O", 0.4631, 0.8306, 0.8116], ["O", 0.6891, 0.1938, 0.8154], ["Ga", 0.71, 0.5638, 0.6975], ["Ga", 0.167, 0.2069, 0.6519], ["O", 0.4418, 0.9335, 0.8645], ["O", 0.6784, 0.3389, 0.9629], ["O", 0.5032, 0.0425, 0.62], ["O", 0.9506, 0.9141, 0.7632], ["Ga", 0.0149, 0.6681, 0.9443], ["O", 0.2667, 0.9709, 0.7713], ["O", 0.4854, 0.1892, 0.6689], ["O", 0.1829, 0.6753, 0.9172], ["O", 0.258, 0.4885, 0.8085], ["Ga", 0.1781, 0.8147, 0.8964], ["O", 0.0024, 0.0978, 0.708]]}, "structure_after_r2scan": {"lattice_angstrom": [[9.567, 5.524, 0.0], [-9.567, 5.524, 0.0], [0.0, 0.0, 48.246]], "sites_fractional": [["Ga", 0.0001, 0.5004, 0.5829], ["Ga", 0.161, 0.8305, 0.5796], ["Ga", 0.9993, 0.0005, 0.5789], ["Ga", 0.1671, 0.3306, 0.5818], ["Ga", 0.33, 0.6678, 0.5799], ["Ga", 0.329, 0.1637, 0.5839], ["Ga", 0.4973, 0.5009, 0.5808], ["Ga", 0.6709, 0.8362, 0.5823], ["Ga", 0.4978, 0.0032, 0.5823], ["Ga", 0.6711, 0.3345, 0.5817], ["Ga", 0.8307, 0.6617, 0.5813], ["Ga", 0.8306, 0.1606, 0.5805], ["N", 0.1635, 0.6659, 0.5672], ["N", 0.3299, 0.9986, 0.5686], ["N", 0.1681, 0.1672, 0.5676], ["N", 0.3309, 0.5001, 0.5677], ["N", 0.5018, 0.8361, 0.5698], ["N", 0.4994, 0.332, 0.5702], ["N", 0.6662, 0.6665, 0.5683], ["N", 0.8326, 0.9977, 0.5666], ["N", 0.6653, 0.1661, 0.5678], ["N", 0.835, 0.4999, 0.5678], ["N", 0.9945, 0.8299, 0.5676], ["N", 0.9994, 0.332, 0.5697], ["Ga", 0.1657, 0.6661, 0.5274], ["Ga", 0.3333, 0.0005, 0.5281], ["Ga", 0.1677, 0.1674, 0.5277], ["Ga", 0.3328, 0.4997, 0.5276], ["Ga", 0.501, 0.8345, 0.5284], ["Ga", 0.4998, 0.3326, 0.5287], ["Ga", 0.6671, 0.6671, 0.5279], ["Ga", 0.8329, 0.9995, 0.527], ["Ga", 0.6664, 0.1666, 0.5278], ["Ga", 0.8339, 0.5001, 0.5278], ["Ga", 0.9987, 0.8324, 0.5274], ["Ga", 0.0002, 0.3335, 0.5285], ["N", 0.0, 0.5, 0.5145], ["N", 0.1667, 0.8333, 0.5145], ["N", 0.0, 0.0, 0.5145], ["N", 0.1667, 0.3333, 0.5145], ["N", 0.3333, 0.6667, 0.5145], ["N", 0.3333, 0.1667, 0.5145], ["N", 0.5, 0.5, 0.5145], ["N", 0.6667, 0.8333, 0.5145], ["N", 0.5, 0.0, 0.5145], ["N", 0.6667, 0.3333, 0.5145], ["N", 0.8333, 0.6667, 0.5145], ["N", 0.8333, 0.1667, 0.5145], ["Ga", 0.0, 0.5, 0.4739], ["Ga", 0.1667, 0.8333, 0.4739], ["Ga", 0.0, 0.0, 0.4739], ["Ga", 0.1667, 0.3333, 0.4739], ["Ga", 0.3333, 0.6667, 0.4739], ["Ga", 0.3333, 0.1667, 0.4739], ["Ga", 0.5, 0.5, 0.4739], ["Ga", 0.6667, 0.8333, 0.4739], ["Ga", 0.5, 0.0, 0.4739], ["Ga", 0.6667, 0.3333, 0.4739], ["Ga", 0.8333, 0.6667, 0.4739], ["Ga", 0.8333, 0.1667, 0.4739], ["N", 0.1667, 0.6667, 0.4606], ["N", 0.3333, 1.0, 0.4606], ["N", 0.1667, 0.1667, 0.4606], ["N", 0.3333, 0.5, 0.4606], ["N", 0.5, 0.8333, 0.4606], ["N", 0.5, 0.3333, 0.4606], ["N", 0.6667, 0.6667, 0.4606], ["N", 0.8333, 1.0, 0.4606], ["N", 0.6667, 0.1667, 0.4606], ["N", 0.8333, 0.5, 0.4606], ["N", 0.0, 0.8333, 0.4606], ["N", 1.0, 0.3333, 0.4606], ["Ga", 0.1667, 0.6667, 0.4201], ["Ga", 0.3333, 1.0, 0.4201], ["Ga", 0.1667, 0.1667, 0.4201], ["Ga", 0.3333, 0.5, 0.4201], ["Ga", 0.5, 0.8333, 0.4201], ["Ga", 0.5, 0.3333, 0.4201], ["Ga", 0.6667, 0.6667, 0.4201], ["Ga", 0.8333, 1.0, 0.4201], ["Ga", 0.6667, 0.1667, 0.4201], ["Ga", 0.8333, 0.5, 0.4201], ["Ga", 0.0, 0.8333, 0.4201], ["Ga", 1.0, 0.3333, 0.4201], ["N", 0.0, 0.5, 0.4068], ["N", 0.1667, 0.8333, 0.4068], ["N", 0.0, 0.0, 0.4068], ["N", 0.1667, 0.3333, 0.4068], ["N", 0.3333, 0.6667, 0.4068], ["N", 0.3333, 0.1667, 0.4068], ["N", 0.5, 0.5, 0.4068], ["N", 0.6667, 0.8333, 0.4068], ["N", 0.5, 0.0, 0.4068], ["N", 0.6667, 0.3333, 0.4068], ["N", 0.8333, 0.6667, 0.4068], ["N", 0.8333, 0.1667, 0.4068], ["Ga", 0.0, 0.5, 0.3662], ["Ga", 0.1667, 0.8333, 0.3662], ["Ga", 0.0, 0.0, 0.3662], ["Ga", 0.1667, 0.3333, 0.3662], ["Ga", 0.3333, 0.6667, 0.3662], ["Ga", 0.3333, 0.1667, 0.3662], ["Ga", 0.5, 0.5, 0.3662], ["Ga", 0.6667, 0.8333, 0.3662], ["Ga", 0.5, 0.0, 0.3662], ["Ga", 0.6667, 0.3333, 0.3662], ["Ga", 0.8333, 0.6667, 0.3662], ["Ga", 0.8333, 0.1667, 0.3662], ["N", 0.1667, 0.6667, 0.353], ["N", 0.3333, 1.0, 0.353], ["N", 0.1667, 0.1667, 0.353], ["N", 0.3333, 0.5, 0.353], ["N", 0.5, 0.8333, 0.353], ["N", 0.5, 0.3333, 0.353], ["N", 0.6667, 0.6667, 0.353], ["N", 0.8333, 1.0, 0.353], ["N", 0.6667, 0.1667, 0.353], ["N", 0.8333, 0.5, 0.353], ["N", 0.0, 0.8333, 0.353], ["N", 1.0, 0.3333, 0.353], ["H", 0.3333, 1.0, 0.3318], ["H", 0.1667, 0.1667, 0.3318], ["H", 0.3333, 0.5, 0.3318], ["H", 0.5, 0.8333, 0.3318], ["H", 0.6667, 0.6667, 0.3318], ["H", 0.6667, 0.1667, 0.3318], ["H", 0.8333, 0.5, 0.3318], ["H", 0.0, 0.8333, 0.3318], ["H", 1.0, 0.3333, 0.3318], ["Ga", 0.005, 0.5018, 0.9984], ["Ga", 0.1647, 0.8302, 0.0018], ["Ga", 0.0013, 0.0008, 0.0028], ["Ga", 0.1691, 0.3356, 0.0004], ["Ga", 0.3377, 0.6676, 0.9977], ["Ga", 0.3302, 0.1665, 0.0003], ["Ga", 0.5028, 0.5041, 0.9988], ["Ga", 0.6702, 0.8341, 0.9997], ["Ga", 0.4988, 0.0009, 0.0014], ["Ga", 0.6689, 0.3367, 0.0012], ["Ga", 0.8348, 0.6656, 0.9998], ["Ga", 0.8311, 0.1662, 0.0009], ["N", 0.1716, 0.6665, 0.0132], ["N", 0.3315, 0.0004, 0.0136], ["N", 0.1682, 0.1697, 0.0143], ["N", 0.3359, 0.5016, 0.0129], ["N", 0.5024, 0.835, 0.0124], ["N", 0.4986, 0.3336, 0.0125], ["N", 0.6705, 0.669, 0.0135], ["N", 0.8329, 0.0015, 0.0141], ["N", 0.666, 0.1678, 0.0138], ["N", 0.8384, 0.5003, 0.0135], ["N", 0.9993, 0.8323, 0.0139], ["N", 0.9999, 0.3333, 0.0123], ["Ga", 0.1677, 0.666, 0.0535], ["Ga", 0.3329, 0.0003, 0.0541], ["Ga", 0.1674, 0.1678, 0.0543], ["Ga", 0.3342, 0.5007, 0.0533], ["Ga", 0.4999, 0.8327, 0.0533], ["Ga", 0.4995, 0.3338, 0.0534], ["Ga", 0.6674, 0.667, 0.0536], ["Ga", 0.8325, 0.9998, 0.0541], ["Ga", 0.6667, 0.167, 0.0541], ["Ga", 0.8348, 0.5004, 0.0537], ["Ga", 0.9993, 0.8324, 0.0542], ["Ga", 0.0001, 0.3339, 0.0534], ["N", 0.0, 0.5, 0.0671], ["N", 0.1667, 0.8333, 0.0671], ["N", 0.0, 0.0, 0.0671], ["N", 0.1667, 0.3333, 0.0671], ["N", 0.3333, 0.6667, 0.0671], ["N", 0.3333, 0.1667, 0.0671], ["N", 0.5, 0.5, 0.0671], ["N", 0.6667, 0.8333, 0.0671], ["N", 0.5, 0.0, 0.0671], ["N", 0.6667, 0.3333, 0.0671], ["N", 0.8333, 0.6667, 0.0671], ["N", 0.8333, 0.1667, 0.0671], ["Ga", 0.0, 0.5, 0.1077], ["Ga", 0.1667, 0.8333, 0.1077], ["Ga", 0.0, 0.0, 0.1077], ["Ga", 0.1667, 0.3333, 0.1077], ["Ga", 0.3333, 0.6667, 0.1077], ["Ga", 0.3333, 0.1667, 0.1077], ["Ga", 0.5, 0.5, 0.1077], ["Ga", 0.6667, 0.8333, 0.1077], ["Ga", 0.5, 0.0, 0.1077], ["Ga", 0.6667, 0.3333, 0.1077], ["Ga", 0.8333, 0.6667, 0.1077], ["Ga", 0.8333, 0.1667, 0.1077], ["N", 0.1667, 0.6667, 0.1209], ["N", 0.3333, 1.0, 0.1209], ["N", 0.1667, 0.1667, 0.1209], ["N", 0.3333, 0.5, 0.1209], ["N", 0.5, 0.8333, 0.1209], ["N", 0.5, 0.3333, 0.1209], ["N", 0.6667, 0.6667, 0.1209], ["N", 0.8333, 1.0, 0.1209], ["N", 0.6667, 0.1667, 0.1209], ["N", 0.8333, 0.5, 0.1209], ["N", 0.0, 0.8333, 0.1209], ["N", 1.0, 0.3333, 0.1209], ["Ga", 0.1667, 0.6667, 0.1615], ["Ga", 0.3333, 1.0, 0.1615], ["Ga", 0.1667, 0.1667, 0.1615], ["Ga", 0.3333, 0.5, 0.1615], ["Ga", 0.5, 0.8333, 0.1615], ["Ga", 0.5, 0.3333, 0.1615], ["Ga", 0.6667, 0.6667, 0.1615], ["Ga", 0.8333, 1.0, 0.1615], ["Ga", 0.6667, 0.1667, 0.1615], ["Ga", 0.8333, 0.5, 0.1615], ["Ga", 0.0, 0.8333, 0.1615], ["Ga", 1.0, 0.3333, 0.1615], ["N", 0.0, 0.5, 0.1748], ["N", 0.1667, 0.8333, 0.1748], ["N", 0.0, 0.0, 0.1748], ["N", 0.1667, 0.3333, 0.1748], ["N", 0.3333, 0.6667, 0.1748], ["N", 0.3333, 0.1667, 0.1748], ["N", 0.5, 0.5, 0.1748], ["N", 0.6667, 0.8333, 0.1748], ["N", 0.5, 0.0, 0.1748], ["N", 0.6667, 0.3333, 0.1748], ["N", 0.8333, 0.6667, 0.1748], ["N", 0.8333, 0.1667, 0.1748], ["Ga", 0.0, 0.5, 0.2153], ["Ga", 0.1667, 0.8333, 0.2153], ["Ga", 0.0, 0.0, 0.2153], ["Ga", 0.1667, 0.3333, 0.2153], ["Ga", 0.3333, 0.6667, 0.2153], ["Ga", 0.3333, 0.1667, 0.2153], ["Ga", 0.5, 0.5, 0.2153], ["Ga", 0.6667, 0.8333, 0.2153], ["Ga", 0.5, 0.0, 0.2153], ["Ga", 0.6667, 0.3333, 0.2153], ["Ga", 0.8333, 0.6667, 0.2153], ["Ga", 0.8333, 0.1667, 0.2153], ["N", 0.1667, 0.6667, 0.2286], ["N", 0.3333, 1.0, 0.2286], ["N", 0.1667, 0.1667, 0.2286], ["N", 0.3333, 0.5, 0.2286], ["N", 0.5, 0.8333, 0.2286], ["N", 0.5, 0.3333, 0.2286], ["N", 0.6667, 0.6667, 0.2286], ["N", 0.8333, 1.0, 0.2286], ["N", 0.6667, 0.1667, 0.2286], ["N", 0.8333, 0.5, 0.2286], ["N", 0.0, 0.8333, 0.2286], ["N", 1.0, 0.3333, 0.2286], ["H", 0.3333, 1.0, 0.2497], ["H", 0.1667, 0.1667, 0.2497], ["H", 0.3333, 0.5, 0.2497], ["H", 0.5, 0.8333, 0.2497], ["H", 0.6667, 0.6667, 0.2497], ["H", 0.6667, 0.1667, 0.2497], ["H", 0.8333, 0.5, 0.2497], ["H", 0.0, 0.8333, 0.2497], ["H", 1.0, 0.3333, 0.2497], ["Ga", 0.8493, 0.5012, 0.6405], ["O", 0.298, 0.8597, 0.6569], ["O", 0.6886, 0.8461, 0.9611], ["O", 0.7521, 0.1963, 0.667], ["O", 0.9736, 0.2106, 0.8105], ["O", 0.6301, 0.161, 0.9101], ["O", 0.7783, 0.7453, 0.7132], ["O", 0.3623, 0.6598, 0.9601], ["Ga", 0.6643, 0.7962, 0.6946], ["O", 0.9557, 0.4727, 0.8189], ["Ga", 0.6556, 0.1745, 0.9481], ["Ti", 0.9595, 0.0901, 0.7779], ["O", 0.8511, 0.2804, 0.7129], ["Ti", 0.2007, 0.5366, 0.9327], ["O", 0.0948, 0.5684, 0.7197], ["Ga", 0.0164, 0.6436, 0.8017], ["O", 0.3082, 0.6311, 0.8554], ["O", 0.8002, 0.0843, 0.7676], ["O", 0.6154, 0.6376, 0.6706], ["O", 0.5461, 0.8525, 0.9165], ["O", 0.2976, 0.1392, 0.6215], ["O", 0.7609, 0.3464, 0.7648], ["Ti", 0.3972, 0.5241, 0.6954], ["Ga", 0.8837, 0.1575, 0.6887], ["O", 0.0888, 0.3971, 0.9099], ["Ga", 0.8181, 0.6703, 0.8986], ["O", 0.9758, 0.1094, 0.9211], ["Ti", 0.4224, 0.1396, 0.7499], ["O", 0.8989, 0.8505, 0.6619], ["O", 0.6713, 0.669, 0.9177], ["Ga", 0.4067, 0.4065, 0.9015], ["O", 0.8058, 0.6854, 0.861], ["Ga", 0.6571, 0.4327, 0.7756], ["O", 0.9824, 0.7849, 0.8129], ["O", 0.1027, 0.2222, 0.7604], ["O", 0.3035, 0.5621, 0.6676], ["O", 0.7475, 0.9654, 0.6779], ["O", 0.0075, 0.526, 0.6207], ["O", 0.1879, 0.306, 0.8571], ["O", 0.3526, 0.6937, 0.7644], ["Ga", 0.2122, 0.55, 0.7442], ["O", 0.5171, 0.4444, 0.707], ["O", 0.1619, 0.8297, 0.9633], ["O", 0.2036, 0.3376, 0.6196], ["O", 0.1284, 0.8105, 0.6179], ["O", 0.7374, 0.445, 0.6728], ["O", 0.1652, 0.0241, 0.6645], ["O", 0.3745, 0.5458, 0.9166], ["O", 0.8455, 0.6384, 0.9623], ["O", 0.0509, 0.8357, 0.7155], ["Ga", 0.4981, 0.9703, 0.8989], ["Ga", 0.3582, 0.8647, 0.7812], ["O", 0.0788, 0.0623, 0.806], ["O", 0.2071, 0.7495, 0.8071], ["O", 0.6854, 0.3837, 0.8607], ["Ga", 0.3121, 0.9885, 0.9488], ["O", 0.7012, 0.4788, 0.8128], ["O", 0.8493, 0.5547, 0.7205], ["Ga", 0.0164, 0.9481, 0.6931], ["O", 0.305, 0.3159, 0.6741], ["Ti", 0.8711, 0.7262, 0.7477], ["Ga", 0.9937, 0.834, 0.8491], ["Ga", 0.8453, 0.9942, 0.6407], ["O", 0.2587, 0.4328, 0.7235], ["O", 0.2919, 0.1635, 0.7237], ["Ti", 0.3189, 0.7827, 0.8418], ["Ga", 0.3278, 0.5116, 0.6338], ["Ga", 0.6909, 0.1544, 0.7789], ["O", 0.2844, 0.1329, 0.9616], ["O", 0.2963, 0.6501, 0.6176], ["O", 0.0527, 0.4456, 0.7658], ["O", 0.9966, 0.0222, 0.9654], ["Ga", 0.4134, 0.6487, 0.7981], ["Ga", 0.7602, 0.3584, 0.8284], ["Ti", 0.1493, 0.1787, 0.9434], ["Ga", 0.6692, 0.6642, 0.635], ["O", 0.7185, 0.3375, 0.6188], ["O", 0.0438, 0.5275, 0.9606], ["Ga", 0.059, 0.3952, 0.8021], ["O", 0.1386, 0.7913, 0.8595], ["O", 0.7054, 0.6035, 0.7618], ["Ga", 0.6876, 0.2696, 0.693], ["Ga", 0.8399, 0.0083, 0.9473], ["O", 0.496, 0.5376, 0.6186], ["Ga", 0.3621, 0.0473, 0.6459], ["O", 0.7028, 0.8319, 0.6203], ["O", 0.0011, 0.7725, 0.9133], ["O", 0.5525, 0.2178, 0.7205], ["O", 0.5302, 0.3604, 0.9169], ["O", 0.5079, 0.0346, 0.7651], ["Ti", 0.5353, 0.7028, 0.9342], ["Ga", 0.0434, 0.8891, 0.638], ["Ti", 0.0582, 0.2416, 0.8894], ["O", 0.7879, 0.1032, 0.6167], ["Ga", 0.6606, 0.3373, 0.8962], ["O", 0.5086, 0.5848, 0.8202], ["O", 0.5395, 0.5322, 0.9619], ["O", 0.8066, 0.6306, 0.6206], ["Ga", 0.3335, 0.4804, 0.8437], ["O", 0.9217, 0.1774, 0.8671], ["O", 0.2367, 0.2456, 0.9104], ["O", 0.9982, 0.0021, 0.6168], ["O", 0.9922, 0.1618, 0.657], ["O", 0.7978, 0.5029, 0.9146], ["O", 0.4724, 0.4672, 0.8661], ["Ga", 0.6768, 0.1643, 0.6332], ["Ga", 0.0436, 0.1394, 0.8382], ["Ga", 0.0285, 0.6704, 0.7032], ["O", 0.3274, 0.962, 0.9121], ["O", 0.0253, 0.9989, 0.8619], ["O", 0.4786, 0.283, 0.7717], ["O", 0.9847, 0.672, 0.7656], ["O", 0.487, 0.0307, 0.9631], ["O", 0.4896, 0.6949, 0.71], ["Ga", 0.4177, 0.2578, 0.6941], ["O", 0.1741, 0.3318, 0.9617], ["Ga", 0.0933, 0.9264, 0.7868], ["O", 0.0243, 0.6437, 0.6653], ["Ga", 0.9125, 0.4284, 0.7394], ["Ti", 0.182, 0.6978, 0.6422], ["Ga", 0.1714, 0.2338, 0.7263], ["Ga", 0.6331, 0.5416, 0.8419], ["Ga", 0.668, 0.4967, 0.9437], ["O", 0.7932, 0.1404, 0.9621], ["O", 0.4532, 0.8243, 0.8115], ["O", 0.6781, 0.1872, 0.8149], ["Ga", 0.7037, 0.5591, 0.6978], ["Ga", 0.1771, 0.1971, 0.6473], ["O", 0.4326, 0.9258, 0.8645], ["O", 0.673, 0.3361, 0.9627], ["O", 0.4989, 0.0439, 0.62], ["O", 0.9446, 0.909, 0.7636], ["Ga", 0.0112, 0.6654, 0.9441], ["O", 0.2606, 0.9662, 0.7708], ["O", 0.4869, 0.1807, 0.6693], ["O", 0.1746, 0.6716, 0.9175], ["O", 0.2491, 0.4805, 0.8083], ["Ga", 0.1701, 0.8092, 0.896], ["O", 0.0072, 0.1001, 0.7084]]}, "definitions": "The barrier for holes is the channel's valence edge less the insulator's, and that for electrons is the insulator's conduction edge less the channel's. By our own rule, the glass's valence edge passes over one filled level for every 20 anions, which in oxides usually puts it 0.2 to 0.7 eV under the highest, and with nitrogen can put it further. Its conduction edge passes over up to as many empty levels that are spread over fewer than ten atoms.", "run_times": ["r²SCAN and HSE06 on the channel's crystal (4 atoms): 11 s on 16 vCPUs (Intel Xeon).", "melt, quench and vibrations of the glass with PET-MAD, 6 runs (117 atoms): 940 to 2,335 s each on 4 vCPUs (AMD EPYC, Intel Xeon).", "r²SCAN relaxation of the glass in the DFT code, 6 runs (117 atoms): 275 to 607 s each on 16 vCPUs (Intel Xeon).", "levels of the glass in the DFT code, once with HSE06 and twice with dielectric-dependent PBE0, 6 runs (117 atoms): 354 to 518 s each on 16 vCPUs (AMD EPYC, Intel Xeon).", "melt and quench of the insulator on the channel with PET-MAD, 10 runs (307 atoms): 1,610 to 1,977 s each on 16 vCPUs (AMD EPYC).", "r²SCAN relaxation of the stack in the DFT code, 10 runs (397 atoms): 468 to 921 s each on 16 vCPUs (AMD EPYC, Intel Xeon)."]}